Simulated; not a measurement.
{"material": "amorphous Ga₂O₃", "defect": "interstitial F", "method": "These results are calculated by density functional theory, in the hybrid HSE06 unless a key names another functional. The film is modelled by 6 periodic cells, with no surface, which were chosen from 8 for a low energy and a wide gap. First the learned potential PET-MAD-S 1.6 quenched them from the melt at about 50 K/ps, with springs to keep hot anions from pairing. r²SCAN then aged each by keeping whichever of over 100 local disturbances lowered it, and r²SCAN+rVV10 relaxed it to zero stress. Plain r²SCAN then relaxed its atoms once more. Each site is a random hollow of a cell. The film only relaxes about the defect, and isn't melted or annealed with it, so an impurity that was there during growth may be bonded otherwise. The search can move the defect by a bond or more, and to another place at each charge. Our plane-wave PAW DFT code relaxed each charge at fixed volume and spin, first in r²SCAN (500 eV) from distorted starts and from the neighbouring charges' structures, and then in HSE06 (450 eV) from the best of those, at the k-point (¼, ¼, ¼), with Γ too for the band edges. Spin–orbit coupling and zero-point motion are left out. Charged cells have Kumagai and Oba's correction, and vertical levels that of Gake et al., both in our own code, with the film's dielectric constants from perturbation theory in r²SCAN, at Γ in one to three of its cells.", "known_error": "In our tests, mostly on vacancies, H and main-group guests in oxides and nitrides, a site's thermodynamic level in HSE06 moved by 0.05 eV in VASP at the same structures (root mean square), by 0.2 in a cell four times as large, and by 0.2 with 60% more starts, which moved a mean of six sites by 0.1. Most hardly moved, and a few by 1 eV or more. Those starts moved HSE06's vertical levels by 0.4 eV, and formation energies in both HSE06 and r²SCAN by 0.2, apart from two sites in Si₃N₄. Where we compared them, HSE06's gaps of such cells lay from about 1.5 eV under measured ones (SiO₂ and AlN) to about 1 over (Nb₂O₅), so whether a level near an edge is in a real film's gap isn't settled.", "check_against_measurements": "In HSE06, eleven vertical levels in amorphous oxides were 0.9 eV from measured absorption, photoemission and detrapping energies (root mean square), which misses our bar of 0.6, though an absorption also has the attraction that these leave out. The error in a change was 1.2 eV, against 2.1 for predicting none. HSE06's thermodynamic levels in two silicate glasses failed against redox potentials in melts: under 80% of pairs were in order, and changes were worse than predicting none. A melt compensates each charge and these cells don't, and the errors follow the defect's charge, by about 1 eV for each unit.", "definitions": "A level is the Fermi level at which two relaxed charges are equal in energy, whatever barrier lies between them. A vertical level keeps the atoms of its first charge, and has no attraction between electron and hole. Each method's edges are its own highest filled and lowest empty levels of the same cell with nothing added. They can be tail states, and they and the film's own traps can lie on the miscoordinated atoms that a fast quench leaves. U is the level at which a charge gains an electron less that at which it loses one. It is given only at sites where every carrier is on or beside the defect, so its mean needn't be the difference of the mean levels. A carrier counts as spread if under about half of it lies in a sphere of 15 atoms' volume. So small a cell can't hold a shallow, hydrogen-like state. A state with no unpaired electron is spin-restricted. Each method has its own state of each charge, which is the lowest that it found, except that one with a spread carrier has to be 0.7 eV lower to count, and one with a carrier trapped elsewhere 0.5 eV. Charges that weren't tried can be lower, as the film itself can trap further carriers. A bond is any contact within 0.45 Å of the covalent radii's sum that no third atom bridges at over 80°. Formation energies have the Fermi level at the method's own valence edge, and exchange atoms with F₂ molecules. They leave out what the glass itself gained, where undoing the defect shows a gain. An atom's spin or share is that in its Voronoi cell.", "charges_tried": ["0", "−1"], "site": "1 of 6", "place_angstrom": [0.6, 2.96, 2.85], "the_host_cells_atoms_by_number_of_bonds_in_r2scan": {"Ga": {"4": 16, "5": 20, "6": 6}, "O": {"2": 1, "3": 50, "4": 12}}, "structure_before_relaxing_made_from_the_r2scan_host": {"lattice_angstrom": [[11.111, 0.098, 0.059], [0.102, 10.433, 0.263], [0.052, 0.265, 10.515]], "positions_angstrom": {"Ga1": [1.2, 8.9, 10.68], "Ga2": [6.72, 6.31, 1.29], "Ga3": [4.69, 10.46, 4.02], "Ga4": [2.4, 1.36, 5.32], "Ga5": [0.75, 6.71, 3.29], "Ga6": [3.93, 7.1, 3.35], "Ga7": [7.64, 6.76, 4.57], "Ga8": [7.87, 10.58, 6.47], "Ga9": [4.87, 10.24, 7.3], "Ga10": [8.64, 5.41, 9.49], "Ga11": [9.61, 8.95, 4.11], "Ga12": [8.02, 1.93, 9.23], "Ga13": [0.39, 2.63, 6.72], "Ga14": [7.77, 4.08, 3.4], "Ga15": [0.97, 6.97, 7.98], "Ga16": [3.79, 9.96, 0.9], "Ga17": [10.51, 0.43, 1.22], "Ga18": [8.23, 3.24, 6.55], "Ga19": [3.12, 8.26, 6.11], "Ga20": [4.16, 3.68, 3.56], "Ga21": [2.59, 4.76, 1.36], "Ga22": [6.22, 7.37, 7.66], "Ga23": [4.3, 7.14, -0.04], "Ga24": [2.93, 4.66, 9.01], "Ga25": [0.08, 9.61, 6.34], "Ga26": [8.02, 1.29, 3.11], "Ga27": [6.53, 9.09, 2.54], "Ga28": [5.93, 2.19, 5.08], "Ga29": [11.17, 5.56, 0.23], "Ga30": [2.01, 1.66, 2.13], "Ga31": [10.14, 5.52, 5.84], "Ga32": [9.03, 7.78, 7.33], "Ga33": [10.0, 10.26, 9.36], "Ga34": [2.04, 0.91, 8.44], "Ga35": [4.84, 1.81, 9.4], "Ga36": [6.63, 9.51, 9.96], "Ga37": [2.34, 5.07, 5.67], "Ga38": [6.11, 4.3, 9.17], "Ga39": [0.19, 2.93, 9.98], "Ga40": [1.76, 9.59, 3.54], "Ga41": [5.45, 4.99, 6.27], "Ga42": [9.3, 7.79, 1.32], "O43": [0.67, 5.65, 4.84], "O44": [8.42, 4.74, 5.06], "O45": [9.87, 1.63, 9.94], "O46": [1.35, 1.06, 3.73], "O47": [4.57, 8.45, 7.22], "O48": [9.44, 6.3, 0.33], "O49": [6.98, 5.29, 10.53], "O50": [6.32, 3.35, 6.48], "O51": [10.19, 9.11, 7.94], "O52": [9.38, 10.47, 2.79], "O53": [3.31, 0.21, 2.27], "O54": [7.96, 6.62, 8.27], "O55": [5.05, 6.97, 1.65], "O56": [0.92, 10.22, 9.39], "O57": [5.86, 0.36, 5.68], "O58": [6.41, 2.52, 10.02], "O59": [6.35, 0.44, 2.95], "O60": [6.27, 6.57, 5.77], "O61": [1.62, 4.32, 10.32], "O62": [8.36, 1.51, 7.41], "O63": [7.78, 8.47, 3.81], "O64": [10.22, 7.58, 2.89], "O65": [8.16, 10.44, 9.82], "O66": [10.25, 4.5, 9.85], "O67": [0.38, 8.89, 4.62], "O68": [3.64, 5.74, 10.38], "O69": [8.52, 2.85, 2.34], "O70": [0.92, 5.52, 1.83], "O71": [4.03, 4.3, 5.38], "O72": [4.33, 3.49, 8.84], "O73": [3.28, 6.74, 5.17], "O74": [3.1, 8.75, 10.64], "O75": [2.18, 5.53, 7.55], "O76": [7.44, 8.9, 7.27], "O77": [5.54, 0.32, 8.58], "O78": [3.28, 0.93, 7.07], "O79": [2.23, 7.81, 2.95], "O80": [1.09, 9.78, 1.73], "O81": [7.93, 3.86, 8.5], "O82": [5.6, 9.77, 0.94], "O83": [10.49, 6.39, 7.51], "O84": [9.42, 10.05, 5.62], "O85": [0.97, 7.19, 9.83], "O86": [3.13, 3.08, 2.04], "O87": [3.21, 1.14, 9.99], "O88": [0.48, 1.89, 1.13], "O89": [9.24, 7.21, 5.5], "O90": [3.11, 9.82, 5.07], "O91": [5.81, 7.92, 9.49], "O92": [5.99, 3.47, 3.66], "O93": [4.11, 1.82, 4.41], "O94": [7.49, 8.07, 1.14], "O95": [7.46, 5.83, 2.9], "O96": [3.5, 5.32, 2.93], "O97": [1.15, 2.55, 8.43], "O98": [0.75, 0.82, 6.42], "O99": [10.28, 9.09, 0.47], "O100": [5.37, 5.64, 8.01], "O101": [1.76, 3.19, 5.65], "O102": [7.83, 1.84, 4.92], "O103": [1.56, 8.43, 7.06], "O104": [5.03, 8.63, 3.61], "O105": [10.06, 3.75, 6.6], "F106": [0.6, 2.96, 2.85]}}, "gap_in_hse06_ev": 3.86, "gap_in_r2scan_ev": 2.68, "levels": [{"charges": "0/−1", "above_valence_edge_in_hse06_ev": 1.15, "below_conduction_edge_in_hse06_ev": 2.72, "above_valence_edge_in_r2scan_ev": 0.39, "notes_on_hse06": ["Here the spin changes on the atoms beside the F, and hardly on the F itself."]}], "vertical_levels": [{"from_charge": "0", "to_charge": "−1", "above_valence_edge_in_hse06_ev": 2.96, "below_conduction_edge_in_hse06_ev": 0.9}], "states_in_hse06": [{"charge": "0", "unpaired_electrons": 1, "carriers": "on or beside the defect", "lowest_of_the_charges_tried_at_fermi_levels": "below 1.15 eV", "formation_energy_in_hse06_ev": -0.86, "formation_energy_in_r2scan_ev": -1.22, "bonds_of_the_added_F": "Ga at 1.95, Ga at 1.99 Å", "atoms_with_most_spin": [{"atom": "O50", "spin": 0.51, "from_the_added_atom_angstrom": 4.6, "bonds": "Ga at 1.88, Ga at 1.99, Ga at 2.06 Å"}, {"atom": "O44", "spin": 0.5, "from_the_added_atom_angstrom": 2.6, "bonds": "Ga at 1.91, Ga at 2.04, Ga at 2.05 Å"}], "unpaired_electrons_tried_in_either_method": [1], "starts": {"HSE06": 1, "r²SCAN": 23}, "largest_force_ev_per_angstrom": 0.016, "relaxed_positions_of_atoms_that_moved_over_0.15_angstrom": {"Ga7": [7.48, 7.03, 4.59], "Ga11": [9.67, 9.09, 4.04], "Ga14": [7.78, 4.11, 3.55], "Ga18": [8.24, 3.15, 6.77], "Ga31": [10.26, 5.53, 5.74], "Ga41": [5.65, 4.97, 6.21], "O43": [0.82, 5.74, 4.87], "O44": [7.52, 4.42, 5.54], "O50": [6.18, 3.09, 6.62], "O60": [6.17, 6.73, 5.8], "O63": [7.82, 8.63, 3.8], "O89": [9.07, 6.99, 5.55], "O95": [7.27, 5.85, 3.12], "O100": [5.52, 5.56, 7.98], "O102": [7.81, 1.67, 4.93], "F106": [-1.54, 4.71, 4.01]}}, {"charge": "−1", "unpaired_electrons": 0, "lowest_of_the_charges_tried_at_fermi_levels": "above 1.15 eV", "formation_energy_in_hse06_ev": 0.29, "formation_energy_in_r2scan_ev": -0.83, "correction_included_in_hse06_ev": 0.1, "bonds_of_the_added_F": "Ga at 1.93, Ga at 2.05 Å", "unpaired_electrons_tried_in_either_method": [0], "starts": {"HSE06": 2, "r²SCAN": 14}, "largest_force_ev_per_angstrom": 0.025, "relaxed_positions_of_atoms_that_moved_over_0.15_angstrom": {"Ga7": [7.51, 6.96, 4.6], "Ga14": [7.83, 4.13, 3.62], "Ga18": [8.13, 3.18, 6.69], "Ga31": [10.23, 5.51, 5.71], "Ga37": [2.49, 5.1, 5.69], "Ga41": [5.79, 4.87, 6.19], "O43": [0.83, 5.75, 4.9], "O44": [7.63, 4.56, 5.47], "O50": [6.13, 2.99, 6.76], "O57": [5.77, 0.23, 5.57], "O60": [6.16, 6.72, 5.79], "O71": [4.18, 4.34, 5.38], "O89": [9.13, 7.06, 5.51], "O95": [7.31, 5.84, 3.08], "O100": [5.55, 5.53, 7.94], "O102": [7.77, 1.68, 4.97], "O105": [9.98, 3.75, 6.44], "F106": [-1.41, 4.78, 3.91]}}]}